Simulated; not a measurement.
{"formula": "NaH3Se2O6", "space_group": "P2_1/c", "property": "relaxed structure and ground state", "method": {"name": "vdW-DF3-opt2", "program": "VASP 6.6.1", "in_general": "The crystal is relaxed with density functional theory in VASP, a plane-wave PAW code, using vdW-DF3-opt2, a nonlocal van der Waals functional, with spin. DFT starts from a learned potential's guess (PET-MAD or PET-OMat) where that lies near the starting structure, and from the starting structure too where the guess goes far. A few collinear magnetic orders are tried wherever a moment survives, and the relaxation keeps the starting symmetry unless such an order lowers it. All this is at 0 K, for perfectly ordered crystals, without zero-point energy, spin–orbit coupling or a Hubbard U. VASP gives the energies, forces and stresses, and our own optimiser moves the atoms and the cell, with the stress corrected for the finite cutoff.", "caveats": ["In the real crystal, each H lies in one of two places at random. Here a third of them lie midway between those places, and the rest in one of them."]}, "values": {"volume_Å3_per_atom": 11.55, "density_g_per_cm3": 3.36, "formation_energy_eV_per_atom": -1.111, "band_gap_eV": 4.05, "least_direct_gap_eV": 4.25, "magnetic_order": "none"}, "structure": {"cell": {"a": 5.743, "b": 4.741, "c": 11.594, "beta": 118.63}, "sites": [["Na", "2a", 0, 0, 0], ["H", "2b", 0.5, 0, 0], ["H", "4e", 0.2704, 0.0396, 0.6691], ["Se", "4e", 0.3247, 0.604, 0.8311], ["O", "4e", 0.129, 0.7073, 0.1942], ["O", "4e", 0.3384, 0.6915, 0.459], ["O", "4e", 0.3524, 0.213, 0.6472]], "relaxed_in": "vdW-DF3-opt2", "starting_structure": "a calculated one from the Materials Cloud three-dimensional crystals database, as copied in the data set Massive Atomic Diversity", "before_relaxation": {"space_group": "P2_1/c", "cell": {"a": 5.742, "b": 4.739, "c": 11.572, "beta": 118.09}, "sites": [["Na", "2a", 0, 0, 0], ["H", "2b", 0.5, 0, 0], ["H", "4e", 0.2693, 0.029, 0.672], ["Se", "4e", 0.331, 0.6072, 0.8315], ["O", "4e", 0.1386, 0.7033, 0.1956], ["O", "4e", 0.3416, 0.6914, 0.4582], ["O", "4e", 0.3522, 0.2077, 0.6484]]}}, "notes_on_the_results": {"notes": ["Relaxed NaH₃Se₂O₆: space group P2_1/c, 24 atoms in the primitive cell, 11.55 Å³ per atom, 3.36 g/cm³", "Neighbours: Na has 6 O (2 at 2.36, 2 at 2.39 and 2 at 2.44 Å) [NaO₆ octahedron, angles 82 to 98°]. H1 has 2 O at 1.22 Å (180° apart). H2 has 1 O at 1.04 Å, and faces 1 O at 1.53 Å (O–H···O 176°). Se has 3 O (1 at 1.70, 1 at 1.74 and 1 at 1.82 Å) [SeO₃ trigonal pyramid]. O1 has 1 H at 1.53 Å on another atom, 1 Se at 1.70 Å and 1 Na at 2.44 Å. O2 has 1 H at 1.22 Å, 1 Se at 1.74 Å and 1 Na at 2.39 Å. O3 has 1 H at 1.04 Å, 1 Se at 1.82 Å and 1 Na at 2.36 Å.", "Formation energy: −1.111 eV per atom, from bcc Na (space group Im-3m), H₂ molecules, trigonal Se (space group P3_121) and O₂ molecules.", "Magnetism: no moments survive from a start with parallel spins.", "Band gap (vdW-DF3-opt2): 4.05 eV, indirect, from Γ to a point near k = (0.5, 0.11, 0). The least direct gap is 4.25 eV, at a point near k = (0.5, 0.17, 0). Here k is in the reciprocal axes of the conventional cell."]}, "run_times": {"this_calculation": ["The learned potential PET-MAD, first guess at the structure, which DFT may not use (24 atoms): 14 s on 4 vCPUs (AMD EPYC).", "VASP, vdW-DF3-opt2 single point, 2 runs (24 atoms): 52 s (18 k-points, spin-polarised, light settings) and 2.0 min (80 k-points) on 32 vCPUs.", "The learned potential PET-OMat, finite-difference Hessian to precondition DFT's relaxation (24 atoms): 14 s on 4 vCPUs (AMD EPYC).", "VASP, vdW-DF3-opt2 relaxation (24 atoms, 18 k-points, 6 steps): 3.4 min on 32 vCPUs (AMD EPYC).", "VASP, vdW-DF3-opt2 single point with band energies (24 atoms, 36 k-points, bands at 141 k-points): 3.0 min on 32 vCPUs (AMD EPYC).", "Together these used 5.0 vCPU-hours."]}}